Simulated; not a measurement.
{"formula": "AgSe6Br2", "space_group": "P-1", "property": "Bader charges", "method": {"name": "r²SCAN+rVV10, with Bader's analysis of the density", "program": "our DFT code", "known_error": "In our tests on over 100 crystals, our DFT code's and VASP's mean charges of an element differed by 0.01 e in the median, and by about 0.3 e at most, in perchlorates, where our DFT code's match a calculation with all the electrons."}, "notes": ["A Bader charge is not an oxidation state: in a salt it's usually smaller, and in an alloy it also counts how the atoms share the space.", "Our own script averages the atoms' charges, and gives any maximum of the density on a bond between two like atoms of a non-metal or metalloid to those atoms.", "Electrons between the atoms, as in an electride, count as an atom's unless the density has a maximum there."], "caution": "The crystal's structure or ground state is in some doubt; see the notes after the results.", "structure": {"cell": {"a": 4.192, "b": 7.777, "c": 7.995, "alpha": 68.14, "beta": 91.05, "gamma": 83.61}, "sites": [["Ag", "1a", 0, 0, 0], ["Se", "2i", 0.0985, 0.5194, 0.7675], ["Se", "2i", 0.146, 0.2221, 0.4826], ["Se", "2i", 0.1594, 0.7089, 0.2973], ["Br", "2i", 0.4589, 0.841, 0.8606]], "relaxed_in": "r²SCAN+rVV10", "starting_structure": "a calculated one, made by putting other elements into a structure from the Materials Project or the Crystallography Open Database and relaxing it with the learned potential PET-OMat"}, "values": {"mean_charges_e": {"Ag": 0.55, "Se": 0.07, "Br": -0.49}, "mean_basin_volumes_Å3": {"Ag": 18.5, "Se": 26.1, "Br": 32.4}}, "ground_state": {"method": "r²SCAN+rVV10", "program": "our DFT code", "energy_above_hull_meV_per_atom": 15, "magnetic_order": "antiferromagnetic"}, "notes_on_the_results": {"notes": ["The remaining notes are on the crystal's structure and ground state.", "Only some starts reach its moments, and DFT often gives such a metal moments that the real one lacks, so this one's may not be real.", "The ground state's bands, in r²SCAN+rVV10, touch or overlap only slightly, and that functional can close a real gap."]}, "run_times": {"this_property": ["Our DFT code, r²SCAN+rVV10 single point with Bader charges (18 atoms, 210 k-points, spin-polarised): 3.6 min on 16 vCPUs (Intel Xeon)."]}}